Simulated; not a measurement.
{"title": "Selective deposition: a molecule's loss from a full layer of EtOH [ethanol] on bare Ru(0001), by H₂ [hydrogen]", "notation": "A star marks what is bound to the surface. Where an atom or a bond is called the face's, it may be the layer's.", "scope": "Only a few sorts of loss were searched, and “the by-product” is whatever leaves the layer. The co-reactant has to react within the layer. Any that splits elsewhere on the metal and diffuses in is left out. No other isomer of what leaves was searched.", "series": [{"series": "Selective deposition: a molecule's loss from a layer of EtOH [ethanol] on each surface, by H₂ [hydrogen]", "what_changes": "the surface"}, {"series": "Selective deposition: a molecule's loss from a layer of each inhibitor on bare Ru(0001), by H₂ [hydrogen]", "what_changes": "the inhibitor"}, {"series": "Selective deposition: a molecule's loss from a layer of EtOH [ethanol] on bare Ru(0001), by each co-reactant", "what_changes": "the co-reactant"}], "method": {"slab": "The slab was cut from the bulk crystal, with 4 atomic layers. The lowest 2 are held at the bulk's places. Its pattern was then repeated in a wider cell. It carries a layer of C₂H₅O from EtOH, held by O–Ru bonds (EtOH → C₂H₅O* + ½ H₂), with 9 in the cell, or 5.7 per nm². Learned potentials proposed that packing, and it's full by our own criterion. For each sort of loss up to three molecules were tried, from the half that the potential finds better held (or the nearest pairs, for a disulfide), and the easiest is given. A weaker one may go sooner, and the last ones later. For this record DFT relaxed all but the 50 held atoms of the slab's 172 (Ru₁₀₀C₁₈H₄₅O₉), in a periodic cell of 13.49 by 13.49 Å at 120° (1.57 nm²) that is 27.5 Å high.", "dft": "Plane-wave PAW DFT, with a cutoff of 540 eV (around which the plane waves fade out), a 2×2 mesh of k-points shifted from Γ by 0.5 and 0.5 of a step, Gaussian smearing of 0.2 eV and a dipole correction. Each gas is one molecule in a box, at the same cutoff. Structures were converged on r²SCAN+rVV10's own forces, to 0.03 eV/Å unless a doubt says otherwise, by our optimiser, in which a learned potential only chooses the next point. Each energy is then a single point with a search for lower electronic states, magnetic ones included. The values in optB88-vdW, rev-vdW-DF2 and RPBE are such single points on r²SCAN+rVV10's structures, and not those methods' own minima or saddles. RPBE has no dispersion term, so can put a state that dispersion binds, as it does a large adsorbed molecule, far too high.", "search_for_poses": "The bound state is the lowest unreacted one that the searches for reactions met, so only places near the reacting sites were tried.", "search_for_reactions": "The sorts of reaction were chosen by rule, from the molecule's groups and the face's sites. Each was searched with the potential PET-MAD (PET-MAD-S 1.6, learned from r²SCAN without spin), with D3(BJ) added, from many docked starts at a few sites of each kind, by climbing from half-made bonds and by driving them. DFT followed the likeliest paths of the likeliest sorts, going by their tops and by how firmly their products are held. A product is its own path's, and a lower one may lie at another site. A saddle has a negative curvature in DFT, and was followed down on both sides. No barrier was searched for between the gas, the bound state and a path's own start. A lower path, or another reaction altogether, may exist.", "warnings": "The optimiser's points go through the program's interface for dynamics, which can warn of a trajectory's energy whenever the search jumps to an unrelated structure. A real change of electronic state at a given structure shows against its single point, and is then listed as a doubt.", "states": "All of these are r²SCAN+rVV10's, unless a key names another method. An atom's number is its place in the cell, and a bonded neighbour is any atom within about 1.3 times the sum of the covalent radii, which at a saddle can be a mere contact. Energies count from the surface before the step, with any arriving gas far away. An imaginary wavenumber is from DFT's curvature along a direction that the optimiser's model gave, so its size is a lower limit. Where a molecule has no bound empty level, its LUMO is a state of its box. A d band's centre is taken from 10 eV below the Fermi level to 5 eV above. The dipole is the whole cell's, and is positive where its positive end is on top. Lists of vibrations hold the other atoms still, and so can give a smaller imaginary one. Positions are those of the molecule and the atoms that hold it, with the vacuum along +z."}, "known_errors": ["This method's transition states missed our check against measurements: r²SCAN+rVV10 put 18 of 19, mostly of small molecules on silicon and metals, lower against the gas than experiments do, and was off by 0.38 eV on average (76% of their mean size, or 3.7 decades in a rate at 250 °C), and rev-vdW-DF2 by 0.30 eV (59%). A second check judged r²SCAN+rVV10's mean errors by pass marks that we fixed beforehand. Its measurements are mostly of small molecules, and its desorptions mostly of weakly bound ones, near 200 K. The 55 free-energy barriers to desorption from metals were 22% off, mostly too high, which passes, but is no better than guessing one value for all (rev-vdW-DF2 was 30% off, mostly too low, and misses). Without Au and Ag r²SCAN+rVV10's error is 32%, which would miss. The 31 on bare oxides and graphite were 18% off, which passes (rev-vdW-DF2 was 29% off, and misses). The 20 prefactors of desorption were 1.5 decades off, mostly too high, which only just passes, but is no better than guessing one value for all. The 16 free-energy barriers to a first reaction on metals were 26% off, mostly too low, which misses (rev-vdW-DF2 was 26% off, mostly too low, and misses). The 14 free-energy barriers to a layer's decomposition on metals were 51% off, mostly too high, which misses, and is no better than guessing one value for all (rev-vdW-DF2 was 50% off, and misses). The worst was four times too high, in a perfect layer that left its fragments no free site, and 3 more layers gave no value. The 10 chances that a precursor reacts at a collision were 4.2 decades off, too high in 8, which misses, and is no better than guessing one value for all (rev-vdW-DF2 was 4.0 decades off, too high in 8, and misses). About half of those references are our estimates from the dose that saturates a face, whereas the calculation is for its best site. The 12 chances that H₂ or CH₄ reacts at a collision with a metal were 1.6 decades off, too high in 12, which passes (rev-vdW-DF2 was 1.0 decades off, too high in 10, and passes). The 43 full layers' densities were 27% off, which misses. On metals the outcome was right for 42 of 43 molecules that react on heating, and 18 of 27 that leave whole, which misses. Another 5 of its slowest cases hadn't ended. No rate was checked for a precursor of Mo, Ru or Hf, on a native oxide, or for any precursor on a layer.", "Outside the rates, energies are electronic ones, extrapolated to no smearing, with no zero-point, thermal or entropy terms and no spin–orbit coupling. They hold for this slab and coverage, and the slab's size wasn't varied for this case.", "The layer is one small, perfect patch, and its neighbours' rearranging adds noise to every energy. A molecule beside a gap, a step or an earlier loss may go much sooner. One that has made further bonds to the face or to its neighbours, which this layer leaves out, may go much later.", "These are calculated steps on ideal slabs, and no forecast of whether or where a film grows, even where the methods agree. A rule that we built on such steps called 22 of 50 published cases of selective deposition rightly (44%), where always saying “no selectivity” gets 25."], "doubts": ["Some of these results are doubtful; see the notes after them."], "binding": {"value": {"quantity": "adsorption energy, which is negative where it binds. With its sign turned it's the barrier to desorption, if none lies in the way of adsorption"}, "held_by": "2 bonds between its H and the face's Ru", "shortest_distances_Å": {"its H to the face's Ru": 1.68}, "its_most_stretched_bond": "H–H, by 31%", "states": {"the surface alone": {"bonded_neighbours_Å": {"Ru94": "O119 2.21, 9 Ru at 2.57 to 2.74"}, "bader_charges_e": {"Ru94": 0.12}, "work_function_eV": 3.27, "d_band_centres_from_the_fermi_level_eV": {"Ru94": -1.72}, "dipole_e_Å": 1.6}, "the free molecule": {"bonded_neighbours_Å": {"H173": "H174 0.74", "H174": "H173 0.74"}, "bader_charges_e": {"H173": 0.0, "H174": 0.0}, "homo_lumo_gap_eV": {"r²SCAN+rVV10": 10.91}}, "the bound molecule": {"bonded_neighbours_Å": {"Ru94": "H173 1.68, H174 1.69, 9 Ru at 2.62 to 2.73", "H173": "H174 0.97, Ru94 1.68", "H174": "H173 0.97, Ru94 1.69"}, "bader_charges_e": {"Ru94": 0.01, "H173": -0.06, "H174": -0.04, "sum over the atoms from the gas": -0.1}, "work_function_eV": 3.27, "dipole_e_Å": 1.6}}, "vibrations": {"method": "r²SCAN+rVV10, harmonic, with imaginary wavenumbers written as negative", "moving_atoms": "H2", "zero_point_energy_less_the_reactants_eV": 0.08, "wavenumbers_per_cm": [2086, 1895, 714, 417, 335, 237]}, "positions_Å": "Ru94 -0.02 7.80 12.36; H173 0.20 8.12 14.00; H174 -0.52 7.47 13.93"}, "reactions": [{"sort": "the group's replacement by the co-reactant", "equation": "C₂H₅O* + H₂ → EtOH + H*", "reacting_bonds": {"where_the_path's_search_began": "at a Ru atom bonded to one O and nine Ru, for the first molecule that was tried", "bonds_to_form": ["H174–O159"], "bonds_to_break": ["H173–H174"], "pairs_that_the_search_drew_together": ["H173–Ru80"], "bonds_free_to_break_or_stay": ["O159–Ru80"]}, "outcome": "Three saddles were found on the path.", "doubts": ["Some of these results are doubtful; see the notes after them."], "values": [{"quantity": "barrier, from the bound molecule to the highest saddle"}, {"quantity": "energy of the highest saddle, from the reactants apart", "eV": {"optB88-vdW": 0.27, "rev-vdW-DF2": 0.13, "RPBE": 0.47}}, {"quantity": "largest rise to a saddle on the path itself, between the two states that give it in r²SCAN+rVV10", "definition": "The energy of saddle 3 less that of intermediate 2. It's the path's largest rise from a minimum to a later saddle.", "eV": {"r²SCAN+rVV10": 1.16, "optB88-vdW": 1.11, "rev-vdW-DF2": 1.09, "RPBE": 1.08}, "agreement": "The slab's 3 methods with dispersion span 0.07 eV, or 6% of r²SCAN+rVV10's value."}, {"quantity": "reaction energy with all the products on the surface, from the reactants apart", "eV": {"r²SCAN+rVV10": -0.86, "optB88-vdW": -0.53, "rev-vdW-DF2": -0.62, "RPBE": -0.38}, "agreement": "The slab's 3 methods with dispersion agree on the sign, and span 0.33 eV, or 38% of r²SCAN+rVV10's value. RPBE, without dispersion, has the same sign as r²SCAN+rVV10."}, {"quantity": "reaction energy with the by-product in the gas, from the reactants apart", "eV": {"optB88-vdW": 0.16, "rev-vdW-DF2": -0.05, "RPBE": -1.15}}, {"quantity": "desorption energy of the by-product, which includes the surface's relaxation afterwards, with no barrier searched for"}], "notes": ["Where two minima follow each other on the path, the saddle between them wasn't located. They can differ in conformation or in bonding."], "states": [{"state": "the path's start", "is": "a minimum", "energy_eV": -1.09, "lengths_Å": {"H174–O159": 5.62, "H173–H174": 2.81, "H173–Ru80": 7.78, "O159–Ru80": 1.98}, "bonded_neighbours_Å": {"Ru80": "O159 1.98, 9 Ru at 2.59 to 2.73", "O159": "C158 1.40, Ru80 1.98", "H173": "Ru98 1.84, Ru94 1.85, Ru93 1.92", "H174": "Ru88 1.85, Ru93 1.89, Ru89 1.89"}, "bader_charges_e": {"Ru80": 0.31, "O159": -1.07, "H173": -0.26, "H174": -0.28, "sum over the atoms from the gas": -0.54}, "work_function_eV": 3.28, "dipole_e_Å": 1.59, "other_bonds_since_the_reactants": "Ru88–H174, Ru89–H174, Ru93–H173, Ru93–H174, Ru94–H173 and Ru98–H173 formed"}, {"state": "saddle 1", "is": "a saddle", "energy_eV": -1.02, "lengths_Å": {"H174–O159": 4.97, "H173–H174": 3.35, "H173–Ru80": 7.78, "O159–Ru80": 1.98}, "angles_deg": {"H173–H174–O159": 140, "Ru80–O159–H174": 83}, "imaginary_wavenumber_per_cm": 319, "bonded_neighbours_Å": {"Ru80": "O159 1.98, 9 Ru at 2.59 to 2.73", "O159": "C158 1.40, Ru80 1.98", "H173": "Ru98 1.84, Ru94 1.84, Ru93 1.92", "H174": "Ru89 1.76, Ru88 1.83"}, "bader_charges_e": {"Ru80": 0.31, "O159": -1.07, "H173": -0.27, "H174": -0.26}, "work_function_eV": 3.28, "dipole_e_Å": 1.59, "other_bonds_since_the_reactants": "Ru88–H174, Ru89–H174, Ru93–H173, Ru94–H173 and Ru98–H173 formed"}, {"state": "intermediate 1", "is": "a minimum", "energy_eV": -1.12, "lengths_Å": {"H174–O159": 4.17, "H173–H174": 4.13, "H173–Ru80": 7.77, "O159–Ru80": 1.98}, "bonded_neighbours_Å": {"Ru80": "O159 1.98, 9 Ru at 2.59 to 2.73", "O159": "C158 1.40, Ru80 1.98", "H173": "Ru98 1.83, Ru94 1.83, Ru93 1.93", "H174": "Ru89 1.80, Ru84 1.93, Ru88 1.94"}, "bader_charges_e": {"Ru80": 0.31, "O159": -1.07, "H173": -0.27, "H174": -0.28}, "work_function_eV": 3.28, "dipole_e_Å": 1.6, "other_bonds_since_the_reactants": "Ru84–H174, Ru88–H174, Ru89–H174, Ru93–H173, Ru94–H173 and Ru98–H173 formed"}, {"state": "saddle 2", "is": "a saddle", "energy_eV": -0.56, "lengths_Å": {"H174–O159": 4.13, "H173–H174": 2.47, "H173–Ru80": 6.31, "O159–Ru80": 1.99}, "angles_deg": {"H173–H174–O159": 139, "Ru80–O159–H174": 78}, "imaginary_wavenumber_per_cm": 312, "bonded_neighbours_Å": {"Ru80": "O159 1.99, 9 Ru at 2.59 to 2.72", "O159": "C158 1.40, Ru80 1.99", "H173": "Ru93 1.70, Ru89 1.86", "H174": "Ru89 1.80, Ru84 1.89, Ru88 1.98"}, "bader_charges_e": {"Ru80": 0.31, "O159": -1.07, "H173": -0.22, "H174": -0.28}, "work_function_eV": 3.32, "dipole_e_Å": 1.56, "other_bonds_since_the_reactants": "Ru84–H174, Ru88–H174, Ru89–H173, Ru89–H174 and Ru93–H173 formed"}, {"state": "intermediate 2", "is": "a minimum", "energy_eV": -1.18, "lengths_Å": {"H174–O159": 3.17, "H173–H174": 2.75, "H173–Ru80": 5.72, "O159–Ru80": 1.99}, "bonded_neighbours_Å": {"Ru80": "O159 1.99, 9 Ru at 2.59 to 2.74", "O159": "C158 1.40, Ru80 1.99", "H173": "Ru88 1.86, Ru89 1.86, Ru93 1.91", "H174": "Ru84 1.88, Ru85 1.88, Ru89 1.88"}, "bader_charges_e": {"Ru80": 0.31, "O159": -1.07, "H173": -0.28, "H174": -0.26}, "work_function_eV": 3.27, "dipole_e_Å": 1.6, "other_bonds_since_the_reactants": "Ru84–H174, Ru85–H174, Ru88–H173, Ru89–H173, Ru89–H174 and Ru93–H173 formed"}, {"state": "intermediate 3", "is": "a minimum", "energy_eV": -0.92, "lengths_Å": {"H174–O159": 2.53, "H173–H174": 2.19, "H173–Ru80": 4.37, "O159–Ru80": 1.99}, "other_bonds_since_the_reactants": "Ru84–H173, Ru84–H174, Ru85–H174, Ru88–H173 and Ru89–H173 formed"}, {"state": "saddle 3", "is": "a saddle", "lengths_Å": {"H174–O159": 1.42, "H173–H174": 2.02, "H173–Ru80": 3.34, "O159–Ru80": 2.13}, "angles_deg": {"H173–H174–O159": 131, "Ru80–O159–H174": 61}, "imaginary_wavenumber_per_cm": 1032, "bonded_neighbours_Å": {"Ru80": "H174 1.90, O159 2.13, 9 Ru at 2.56 to 2.76", "O159": "C158 1.41, Ru80 2.13", "H173": "Ru89 1.86, Ru85 1.86, Ru84 1.93", "H174": "Ru85 1.84, Ru80 1.90"}, "bader_charges_e": {"Ru80": 0.23, "O159": -1.06, "H173": -0.25, "H174": 0.15}, "work_function_eV": 3.21, "dipole_e_Å": 1.66, "other_bonds_since_the_reactants": "Ru84–H173, Ru85–H173, Ru85–H174 and Ru89–H173 formed"}, {"state": "the path's end", "is": "a minimum", "energy_eV": -0.86, "lengths_Å": {"H174–O159": 0.98, "H173–H174": 2.76, "H173–Ru80": 3.25, "O159–Ru80": 2.26}, "bonded_neighbours_Å": {"Ru80": "O159 2.26, 9 Ru at 2.56 to 2.75", "O159": "H174 0.98, C158 1.45, Ru80 2.26", "H173": "Ru84 1.86, Ru89 1.90, Ru85 1.90", "H174": "O159 0.98"}, "bader_charges_e": {"Ru80": 0.14, "O159": -1.14, "H173": -0.28, "H174": 0.61}, "work_function_eV": 3.02, "dipole_e_Å": 1.82, "other_bonds_since_the_reactants": "Ru84–H173, Ru85–H173 and Ru89–H173 formed"}, {"state": "the surface after the step", "is": "a minimum", "lengths_Å": {"H173–Ru80": 3.28}, "bonded_neighbours_Å": {"Ru80": "9 Ru at 2.52 to 2.76", "H173": "Ru84 1.86, Ru85 1.89, Ru89 1.91"}, "bader_charges_e": {"Ru80": -0.04, "H173": -0.27}, "work_function_eV": 3.18, "dipole_e_Å": 1.69, "other_bonds_since_the_reactants": "Ru84–H173, Ru85–H173 and Ru89–H173 formed"}, {"state": "the leaving gas", "is": "a molecule of C₂H₆O", "lengths_Å": {"H174–O159": 0.96}, "bonded_neighbours_Å": {"O159": "H174 0.96, C158 1.43", "H174": "O159 0.96"}, "bader_charges_e": {"O159": -1.11, "H174": 0.56}, "homo_lumo_gap_eV": {"r²SCAN+rVV10": 6.34}}], "vibrations_at_its_top": {"method": "r²SCAN+rVV10, harmonic, with imaginary wavenumbers written as negative", "moving_atoms": "C2H7O", "zero_point_energy_less_the_reactants_eV": 0.01, "wavenumbers_per_cm": [3103, 3088, 3015, 2972, 2943, 1496, 1478, 1466, 1380, 1365, 1292, 1160, 1147, 1107, 1070, 1041, 901, 885, 801, 720, 698, 496, 278, 250, 214, 207, 159, 115, 77, -1036]}, "positions_Å": {"saddle 3": "Ru80 1.37 0.72 12.33; Ru84 2.78 3.10 12.31; Ru85 -0.02 3.06 12.43; Ru89 1.33 5.50 12.37; C157 0.81 0.30 16.69; C158 0.70 0.03 15.20; O159 1.44 0.97 14.45; H160 1.86 0.26 17.01; H161 0.25 -0.46 17.24; H162 0.41 1.27 16.96; H163 1.09 -0.97 14.97; H164 -0.36 0.02 14.88; H173 1.36 3.91 13.34; H174 0.84 1.99 13.66", "the surface after the step": "Ru80 1.34 0.72 12.30; Ru84 2.76 3.09 12.32; Ru85 -0.04 3.07 12.33; Ru89 1.33 5.48 12.37; H173 1.38 3.83 13.32"}, "notes_on_the_results": {"doubts": ["At the path's start H173–H174 parted already. No saddle was located for that, and one may lie higher.", "One of the potential's lowest adsorbed complexes reacted as DFT relaxed it, by this step or another, so there may be a way with no barrier."]}}], "notes_on_the_results": {"doubts": ["The layer is crowded, in that its weakest molecule gains 0.6 eV less than a lone one in r²SCAN+rVV10. Any one molecule's loss can relieve that, so a fast loss may only thin the layer.", "The face has rearranged under the bound molecule, in that 1 of its Ru–O bonds parted. The binding includes that, and no barrier to it was searched for.", "The bound molecule has a bond far longer than in the gas (H–H, by 31%), so it's only loosely called whole."]}, "run_times": ["r²SCAN+rVV10 relaxation, with the learned potential PET-MAD choosing the steps, 6 runs (165 to 174 atoms): 232 to 959 s each on 16 vCPUs (AMD EPYC).", "r²SCAN+rVV10 single point, with a search for lower electronic states, 14 runs (165 to 174 atoms): 1,689 to 3,518 s each on 16 vCPUs (AMD EPYC, Intel Xeon).", "r²SCAN+rVV10 relaxation of a molecule in the DFT code, with the learned potential PET-MAD choosing the steps, 2 runs (2 to 9 atoms): 13 to 47 s each on 8 vCPUs (AMD EPYC, Intel Xeon).", "r²SCAN+rVV10 single point of a molecule in the DFT code, with a search for lower electronic states, 2 runs (2 to 9 atoms): 18 to 56 s each on 8 vCPUs (AMD EPYC, Intel Xeon).", "search for the step's paths with the learned potential PET-MAD and D3(BJ) (174 atoms): 4,657 s on 32 vCPUs (AMD EPYC).", "r²SCAN+rVV10 search for saddles and their ends in the DFT code, with the learned potential PET-MAD choosing the steps (174 atoms): 8,369 s on 16 vCPUs (AMD EPYC).", "r²SCAN+rVV10 search for saddles and their ends in the DFT code, with the learned potential PET-MAD choosing the steps, 2 runs (174 atoms): 174 to 862 s each on one H200.", "anneals by molecular dynamics, and relaxations with a learned potential, and not DFT (165 atoms): 58 s on one shared H100.", "rev-vdW-DF2 single point of a molecule in the DFT code, with a search for lower electronic states, 2 runs (2 to 9 atoms): 10 to 26 s each on 8 vCPUs (AMD EPYC, Intel Xeon).", "optB88-vdW single point of a molecule in the DFT code, with a search for lower electronic states, 2 runs (2 to 9 atoms): 10 to 18 s each on 8 vCPUs (AMD EPYC, Intel Xeon).", "RPBE single point of a molecule in the DFT code, with a search for lower electronic states, 2 runs (2 to 9 atoms): 6 to 14 s each on 8 vCPUs (AMD EPYC, Intel Xeon).", "rev-vdW-DF2 single point, with a search for lower electronic states, 2 runs (172 to 174 atoms): 794 to 1,053 s each on 16 vCPUs (AMD EPYC).", "optB88-vdW single point, with a search for lower electronic states, 2 runs (172 to 174 atoms): 1,052 to 1,741 s each on 16 vCPUs (AMD EPYC, Intel Xeon).", "RPBE single point, with a search for lower electronic states, 2 runs (172 to 174 atoms): 763 to 810 s each on 16 vCPUs (AMD EPYC).", "rev-vdW-DF2 single points on 8 structures in the DFT code, with a search for lower electronic states (174 atoms): 7,173 s on 16 vCPUs (AMD EPYC).", "optB88-vdW single points on 8 structures in the DFT code, with a search for lower electronic states (174 atoms): 7,452 s on 16 vCPUs (AMD EPYC).", "RPBE single points on 8 structures in the DFT code, with a search for lower electronic states (174 atoms): 5,925 s on 16 vCPUs (AMD EPYC).", "r²SCAN+rVV10 force constants by finite differences in the DFT code, 6 runs (165 to 174 atoms): 381 to 4,144 s each on 16 vCPUs (AMD EPYC).", "r²SCAN+rVV10 force constants by finite differences in the DFT code, 2 runs (2 to 9 atoms): 25 to 249 s each on 8 vCPUs (AMD EPYC, Intel Xeon)."]}